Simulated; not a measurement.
{"formula": "La3CoIn3Ge2", "space_group": "P-62m", "property": "Bader charges", "method": {"name": "r²SCAN, with Bader's analysis of the density", "program": "our DFT code", "known_error": "In our tests on over 100 crystals, our DFT code's and VASP's mean charges of an element differed by 0.01 e in the median, and by about 0.3 e at most, in perchlorates, where our DFT code's match a calculation with all the electrons."}, "notes": ["A Bader charge is not an oxidation state: in a salt it's usually smaller, and in an alloy it also counts how the atoms share the space.", "Our own script averages the atoms' charges, and gives any maximum of the density on a bond between two like atoms of a non-metal or metalloid to those atoms.", "Electrons between the atoms, as in an electride, count as an atom's unless the density has a maximum there.", "The remaining notes are on the crystal's structure and ground state.", "r²SCAN puts the magnetic metals Cr, Fe and Co too low in energy beside many of their compounds, so one that has been made can seem unstable, most of all where that element is among its competing phases.", "r²SCAN can give a metal moments that are too large, or that the real one lacks, and can choose the wrong order."], "values": {"mean_charges_e": {"La": 1.36, "Co": -0.65, "In": -0.23, "Ge": -1.37}, "mean_basin_volumes_Å3": {"La": 23.5, "Co": 18.5, "In": 24.7, "Ge": 28.3}}, "structure": {"cell": {"a": 7.553, "c": 4.447}, "sites": [["La", "3f", 0.3998, 0, 0], ["Co", "1a", 0, 0, 0], ["In", "3g", 0.7654, 0, 0.5], ["Ge", "2d", "1/3", "2/3", 0.5]], "relaxed_in": "r²SCAN", "starting_structure": "a calculated one from the Alexandria database"}, "ground_state": {"method": "r²SCAN", "program": "our DFT code", "energy_above_hull_meV_per_atom": 27, "magnetic_order": "antiferromagnetic"}, "run_times": {"this_property": ["Our DFT code, r²SCAN single point with Bader charges (18 atoms, 294 k-points, spin-polarised): 70 s on 16 vCPUs (AMD EPYC)."]}}